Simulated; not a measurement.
{"material": "amorphous Mg₀.₉Al₀.₁O₁.₀₅ on monolayer MoS₂", "family": "amorphous insulators on monolayer channels", "design": {"channel": "MoS2", "host": "Mg", "guest": "Al", "share": 0.1, "nitrogen": 0}, "what": "one periodic stack of amorphous Mg₀.₉Al₀.₁O₁.₀₅ and monolayer MoS₂, with two interfaces", "formula": "Al8Mg67Mo12H8O83S24", "method": "A stack is periodic, with one perfect trigonal prismatic sheet of 12 formula units between the two faces of a film of the insulator. The film was melted and quenched alone by the learned potential PET-MAD, with every mass set to 25 u, and four hydrogens on each face, which extra anions balance (two H₂O in an oxide). Restraints kept it within 21 Å, the anions apart, and each hydrogen on an anion near its face. That potential, with D3's dispersion, laid the sheet on the film and set the stack's height. Then r²SCAN+rVV10 relaxed its atoms for up to about eight steps at Γ, and r²SCAN at one other k-point lined up the sheet and the film's middle by the potentials at their atoms. The insulator's edges are medians over 6 cells of the glass alone, which PET-MAD quenched and r²SCAN relaxed. They are from PBE0 with 1/ε∞ of exact exchange, in one snapshot of PET-MAD's zero-point and 300 K vibrations. The sheet is cut from the 2H crystal, as r²SCAN+rVV10 relaxes that. Its edges are the free sheet's in HSE06, each moved as spin–orbit coupling moves r²SCAN's. The code is our DFT code, but for the crystal, the spin–orbit shifts and the glass's ε∞, which are VASP's.", "check_against_measurements": {"summary": "This method failed its check, against 20 barriers for holes by photoemission on MoS₂ and WS₂ of one or more layers. A change of insulator was 1.31 eV off (root mean square), where 0.5 was allowed and predicting no change gives 1.28. The values were 1.0 eV off, and the worst, one each of TiO₂ and ZnO, 2.5 eV. Three changes of channel on silica were 0.95 eV off, against 0.57. Six conduction edges by internal photoemission were from 0.4 eV too low to 1.4 eV too high. These figures are from before hydrogen was tethered to the anions in the melt. The channel's gap, which the barrier for electrons subtracts, is unchecked, as are the density, the permittivity and the bonds.", "properties": {}}, "caveats": ["The barriers rest on the dipoles of the film's faces, which the potential and the assumed amount of hydrogen set, and the standard errors leave that out. The potential feels no long-range field, and nothing keeps a film unpolarised. So a stack's barriers are for the film's middle, between faces whose own can differ by 2 eV. An insulator that is grown on a sheet may meet it quite differently, and its screening of the sheet's gap isn't included.", "A stack has a gap if r²SCAN gives it over 0.3 eV at its one k-point. The others are averaged in, and the mean is unsound if they are the majority.", "By our own rule, a cell is partly crystallised if its cations' strongest Bragg peak is over half a perfect crystal's. Glassy ones have 0.15 to 0.4 of it, and some lie between.", "The hybrid's gaps of these glasses can miss those of real films by about 2 eV either way. Silica's is 9.9 eV against a measured 8.9 (Afanas'ev and Stesmans, 2000).", "The quick quench leaves defects in some films, such as molecules of water, or silicon with under four anions."], "this_stack": {"electron_barrier_ev": 3.272, "hole_barrier_ev": 0.366, "r2scan_gap_at_one_k_point_ev": 0.737}, "mean_of_all_stacks": {"electron_barrier_ev": 2.899, "hole_barrier_ev": 0.736, "percent_with_a_gap": 100.0}, "partly_crystallised": false, "strongest_bragg_peak_of_the_cations": 0.233, "closest_pair_across_without_hydrogen": {"atoms": "S–Mg", "angstrom": 2.85}, "hydrogens_on_no_anion": 0, "oxygens_with_two_or_more_hydrogens": 0, "quench_ps": 15.0, "structure_from_learned_potential": {"lattice_angstrom": [[11.0, 0.0, 0.0], [-5.5, 9.526, 0.0], [0.0, 0.0, 26.745]], "sites_fractional": [["Mo", 0.1597, 0.6576, 0.0559], ["S", 0.8253, 0.3237, 0.9992], ["S", 0.825, 0.324, 0.1147], ["Mo", 0.3249, 0.9908, 0.0554], ["S", 0.9925, 0.6583, 0.9983], ["S", 0.9933, 0.6567, 0.1139], ["Mo", 0.1581, 0.1565, 0.0547], ["S", 0.8251, 0.8243, 0.9986], ["S", 0.8248, 0.826, 0.1145], ["Mo", 0.3247, 0.4906, 0.0556], ["S", 0.9908, 0.1572, 0.9976], ["S", 0.9941, 0.1584, 0.114], ["Mo", 0.491, 0.824, 0.0568], ["S", 0.1583, 0.4906, 0.9975], ["S", 0.1582, 0.4911, 0.1139], ["Mo", 0.4923, 0.3247, 0.0552], ["S", 0.1581, 0.9895, 0.9968], ["S", 0.1617, 0.9941, 0.1133], ["Mo", 0.6586, 0.6584, 0.0569], ["S", 0.3252, 0.3246, 0.9967], ["S", 0.3247, 0.3215, 0.1122], ["Mo", 0.826, 0.9917, 0.0564], ["S", 0.4934, 0.6593, 0.9984], ["S", 0.4903, 0.6568, 0.115], ["Mo", 0.6572, 0.1573, 0.0562], ["S", 0.3262, 0.8238, 0.998], ["S", 0.3241, 0.8252, 0.1142], ["Mo", 0.8251, 0.4911, 0.0565], ["S", 0.4905, 0.1576, 0.9973], ["S", 0.4909, 0.1584, 0.1137], ["Mo", 0.9928, 0.8254, 0.0563], ["S", 0.6601, 0.494, 0.9984], ["S", 0.6578, 0.4905, 0.1142], ["Mo", 0.9927, 0.3239, 0.0563], ["S", 0.6583, 0.9889, 0.9987], ["S", 0.6581, 0.9922, 0.114], ["O", 0.2222, 0.6229, 0.8065], ["Mg", 0.8178, 0.1689, 0.2853], ["Mg", 0.105, 0.9335, 0.7238], ["O", 0.2846, 0.8086, 0.4663], ["Mg", 0.1589, 0.1649, 0.8379], ["O", 0.7509, 0.5385, 0.2997], ["Mg", 0.9459, 0.1333, 0.4365], ["Mg", 0.7262, 0.3593, 0.751], ["Al", 0.9551, 0.2644, 0.791], ["O", 0.993, 0.8366, 0.2069], ["Al", 0.217, 0.4638, 0.4494], ["Mg", 0.4905, 0.4778, 0.7127], ["O", 0.5963, 0.7518, 0.3449], ["O", 0.2457, 0.4796, 0.6149], ["O", 0.1759, 0.1408, 0.3482], ["Mg", 0.0746, 0.8453, 0.2718], ["Mg", 0.3193, 0.1359, 0.3068], ["O", 0.664, 0.3309, 0.6091], ["O", 0.6316, 0.4744, 0.7599], ["O", 0.8573, 0.1886, 0.6274], ["Mg", 0.7016, 0.8113, 0.7097], ["Mg", 0.0889, 0.6585, 0.4653], ["Mg", 0.1715, 0.2509, 0.7306], ["O", 0.8719, 0.1609, 0.5046], ["O", 0.9316, 0.8989, 0.2925], ["O", 0.1113, 0.8556, 0.6499], ["O", 0.8196, 0.0985, 0.8099], ["Al", 0.9431, 0.8238, 0.4258], ["O", 0.0344, 0.4706, 0.2301], ["O", 0.2088, 0.4864, 0.3162], ["Mg", 0.9004, 0.9634, 0.8026], ["Mg", 0.3362, 0.8885, 0.6923], ["O", 0.9013, 0.9252, 0.5745], ["Mg", 0.4959, 0.3251, 0.4182], ["O", 0.9031, 0.3924, 0.8005], ["Mg", 0.6769, 0.0599, 0.4775], ["O", 0.3048, 0.7528, 0.5888], ["Mg", 0.9944, 0.9412, 0.6373], ["O", 0.4613, 0.3288, 0.5457], ["O", 0.0753, 0.1364, 0.6664], ["O", 0.6677, 0.2041, 0.7005], ["Mg", 0.1185, 0.8849, 0.8337], ["Mg", 0.1596, 0.76, 0.3588], ["Mg", 0.4753, 0.1506, 0.8675], ["Mg", 0.0125, 0.9003, 0.523], ["Mg", 0.8455, 0.8789, 0.2238], ["O", 0.089, 0.077, 0.7691], ["O", 0.0102, 0.9919, 0.4589], ["Mg", 0.4839, 0.9151, 0.5708], ["O", 0.4017, 0.7296, 0.2629], ["Al", 0.4725, 0.4802, 0.5166], ["O", 0.6499, 0.1405, 0.8967], ["O", 0.0547, 0.6696, 0.2978], ["O", 0.6976, 0.4014, 0.4028], ["Mg", 0.2661, 0.1934, 0.5212], ["Mg", 0.3649, 0.6524, 0.7238], ["O", 0.3446, 0.1609, 0.4546], ["O", 0.2134, 0.9898, 0.5409], ["O", 0.1085, 0.3266, 0.8311], ["Mg", 0.8223, 0.3518, 0.6525], ["Mg", 0.1812, 0.0626, 0.4127], ["O", 0.0264, 0.571, 0.3976], ["O", 0.7625, 0.0091, 0.7051], ["Mg", 0.1647, 0.4118, 0.5483], ["Mg", 0.469, 0.6264, 0.2219], ["O", 0.5288, 0.5973, 0.5666], ["Mg", 0.162, 0.5979, 0.63], ["Mg", 0.9249, 0.1166, 0.5679], ["O", 0.8765, 0.5264, 0.7118], ["Mg", 0.7589, 0.3228, 0.8563], ["O", 0.8504, 0.3442, 0.3197], ["Mg", 0.6994, 0.0048, 0.8697], ["Mg", 0.1199, 0.3659, 0.253], ["O", 0.3178, 0.4466, 0.7446], ["O", 0.2676, 0.9481, 0.2929], ["O", 0.5423, 0.8508, 0.8385], ["O", 0.0063, 0.1964, 0.2907], ["O", 0.4502, 0.0098, 0.6309], ["Al", 0.9222, 0.1493, 0.6819], ["Mg", 0.6047, 0.8633, 0.2765], ["O", 0.6156, 0.3699, 0.8796], ["Mg", 0.4358, 0.6636, 0.6141], ["O", 0.4632, 0.8735, 0.7416], ["O", 0.3225, 0.9653, 0.8348], ["O", 0.7359, 0.7785, 0.7824], ["Mg", 0.5686, 0.6196, 0.4035], ["O", 0.794, 0.6923, 0.3939], ["Mg", 0.7479, 0.718, 0.3129], ["Al", 0.9979, 0.0578, 0.3264], ["Mg", 0.2397, 0.297, 0.626], ["Mg", 0.0638, 0.6095, 0.7487], ["Mg", 0.6925, 0.2394, 0.3685], ["Mg", 0.5723, 0.4528, 0.6073], ["Mg", 0.8978, 0.4965, 0.2682], ["O", 0.8761, 0.8056, 0.6927], ["Mg", 0.5281, 0.4207, 0.824], ["Mg", 0.5949, 0.2545, 0.5423], ["O", 0.6599, 0.7326, 0.2447], ["O", 0.3001, 0.4418, 0.2145], ["Mg", 0.7133, 0.7637, 0.586], ["Mg", 0.6864, 0.9467, 0.3779], ["O", 0.5988, 0.1965, 0.8019], ["O", 0.6133, 0.872, 0.6037], ["O", 0.5777, 0.5226, 0.4645], ["O", 0.0019, 0.278, 0.7283], ["Al", 0.399, 0.7868, 0.4277], ["O", 0.2131, 0.6759, 0.6973], ["Mg", 0.8518, 0.5482, 0.3629], ["Mg", 0.1925, 0.6334, 0.262], ["Mg", 0.3446, 0.9978, 0.4883], ["O", 0.8846, 0.012, 0.377], ["Mg", 0.3002, 0.49, 0.813], ["O", 0.754, 0.8584, 0.8801], ["O", 0.782, 0.1838, 0.4198], ["Mg", 0.8277, 0.5009, 0.57], ["O", 0.3598, 0.2342, 0.8298], ["Al", 0.6198, 0.7455, 0.8344], ["Mg", 0.3862, 0.6596, 0.3362], ["Mg", 0.4433, 0.988, 0.3245], ["O", 0.7724, 0.4033, 0.5072], ["Mg", 0.8872, 0.3356, 0.4742], ["Mg", 0.2482, 0.9, 0.5978], ["Mg", 0.3733, 0.8271, 0.8101], ["Mg", 0.7606, 0.5374, 0.4597], ["O", 0.9423, 0.7195, 0.481], ["O", 0.3206, 0.052, 0.7158], ["Mg", 0.6521, 0.0388, 0.6501], ["O", 0.5314, 0.0621, 0.5193], ["O", 0.3945, 0.3146, 0.2749], ["O", 0.0969, 0.8687, 0.3935], ["O", 0.5218, 0.6589, 0.6833], ["O", 0.1335, 0.2215, 0.5633], ["O", 0.4901, 0.5702, 0.8397], ["Mg", 0.0307, 0.4155, 0.3584], ["O", 0.4525, 0.4342, 0.3695], ["Mg", 0.9239, 0.663, 0.6544], ["O", 0.7665, 0.0184, 0.2301], ["O", 0.299, 0.4163, 0.4959], ["O", 0.36, 0.8148, 0.3654], ["O", 0.9689, 0.5239, 0.6153], ["O", 0.1111, 0.3269, 0.4076], ["O", 0.4249, 0.3364, 0.658], ["O", 0.7713, 0.6228, 0.6032], ["O", 0.497, 0.1895, 0.3442], ["O", 0.0944, 0.482, 0.4898], ["Mg", 0.5612, 0.3924, 0.3188], ["O", 0.0348, 0.7677, 0.7746], ["O", 0.9279, 0.4629, 0.8949], ["Mg", 0.8246, 0.6634, 0.7517], ["O", 0.0224, 0.9749, 0.861], ["O", 0.357, 0.6089, 0.4183], ["O", 0.5782, 0.8859, 0.4403], ["Mg", 0.2537, 0.3476, 0.3501], ["O", 0.6406, 0.0305, 0.3194], ["Mg", 0.4904, 0.1894, 0.6647], ["Mg", 0.6455, 0.0554, 0.7577], ["Mg", 0.0677, 0.4902, 0.8482], ["Mg", 0.3927, 0.1157, 0.7803], ["H", 0.0109, 0.8063, 0.1757], ["H", 0.3681, 0.3478, 0.2456], ["H", 0.7321, 0.0289, 0.1981], ["H", 0.2857, 0.407, 0.1807], ["H", 0.8549, 0.8846, 0.883], ["H", 0.6318, 0.419, 0.9108], ["H", 0.6599, 0.1534, 0.9324], ["H", 0.9313, 0.4859, 0.9294]]}, "structure_after_r2scan": {"lattice_angstrom": [[11.0, 0.0, 0.0], [-5.5, 9.526, 0.0], [0.0, 0.0, 26.745]], "sites_fractional": [["Mo", 0.1359, 0.6273, 0.0599], ["S", 0.8028, 0.2961, 0.0024], ["S", 0.8024, 0.2942, 0.1187], ["Mo", 0.3018, 0.9614, 0.0592], ["S", 0.9689, 0.6284, 0.0021], ["S", 0.9704, 0.6282, 0.1184], ["Mo", 0.1353, 0.1275, 0.0584], ["S", 0.8028, 0.7948, 0.0013], ["S", 0.8039, 0.7975, 0.1182], ["Mo", 0.3014, 0.4612, 0.0593], ["S", 0.9684, 0.1287, 0.0003], ["S", 0.9702, 0.1281, 0.1176], ["Mo", 0.468, 0.7945, 0.0594], ["S", 0.1357, 0.4614, 0.0009], ["S", 0.1355, 0.4614, 0.1186], ["Mo", 0.4695, 0.2952, 0.0594], ["S", 0.135, 0.9604, 0.0003], ["S", 0.137, 0.9634, 0.1176], ["Mo", 0.6365, 0.6293, 0.0603], ["S", 0.303, 0.2955, 0.0005], ["S", 0.3011, 0.2927, 0.1168], ["Mo", 0.8026, 0.9621, 0.0591], ["S", 0.4698, 0.6283, 0.0013], ["S", 0.4682, 0.6285, 0.1181], ["Mo", 0.635, 0.1283, 0.0596], ["S", 0.3015, 0.7939, 0.001], ["S", 0.3017, 0.7951, 0.1182], ["Mo", 0.8022, 0.4619, 0.0606], ["S", 0.4682, 0.1285, 0.0008], ["S", 0.4682, 0.1281, 0.1179], ["Mo", 0.9698, 0.7958, 0.0598], ["S", 0.6371, 0.4634, 0.002], ["S", 0.6348, 0.4614, 0.1187], ["Mo", 0.9699, 0.2953, 0.0597], ["S", 0.635, 0.9609, 0.001], ["S", 0.6347, 0.9613, 0.1171], ["O", 0.226, 0.6291, 0.8068], ["Mg", 0.8213, 0.1765, 0.2827], ["Mg", 0.1094, 0.9404, 0.7222], ["O", 0.273, 0.8129, 0.4567], ["Mg", 0.1671, 0.1736, 0.8388], ["O", 0.7574, 0.5508, 0.2971], ["Mg", 0.9509, 0.1418, 0.4353], ["Mg", 0.7336, 0.367, 0.7502], ["Al", 0.9618, 0.2698, 0.7917], ["O", 0.986, 0.8046, 0.2196], ["Al", 0.2237, 0.47, 0.4505], ["Mg", 0.4969, 0.4839, 0.7119], ["O", 0.5984, 0.7604, 0.3436], ["O", 0.2536, 0.487, 0.6152], ["O", 0.1841, 0.1504, 0.3381], ["Mg", 0.0666, 0.8525, 0.2937], ["Mg", 0.3283, 0.1375, 0.2961], ["O", 0.6695, 0.3358, 0.6072], ["O", 0.6375, 0.4806, 0.7597], ["O", 0.8649, 0.1942, 0.6273], ["Mg", 0.7083, 0.8178, 0.71], ["Mg", 0.0871, 0.6543, 0.4739], ["Mg", 0.1785, 0.2556, 0.7311], ["O", 0.8752, 0.1673, 0.5027], ["O", 0.9248, 0.9126, 0.2925], ["O", 0.1167, 0.8623, 0.6483], ["O", 0.8272, 0.1038, 0.8109], ["Al", 0.9482, 0.828, 0.4222], ["O", 0.0712, 0.5421, 0.2269], ["O", 0.2103, 0.4928, 0.3214], ["Mg", 0.9085, 0.9695, 0.8032], ["Mg", 0.3425, 0.896, 0.6917], ["O", 0.9062, 0.9316, 0.5723], ["Mg", 0.496, 0.3301, 0.4143], ["O", 0.9082, 0.3964, 0.8012], ["Mg", 0.6808, 0.0723, 0.4751], ["O", 0.3064, 0.7595, 0.5842], ["Mg", 0.9986, 0.9468, 0.6355], ["O", 0.4672, 0.3335, 0.5435], ["O", 0.0811, 0.1402, 0.667], ["O", 0.6744, 0.2118, 0.6998], ["Mg", 0.127, 0.8969, 0.8316], ["Mg", 0.1573, 0.7459, 0.3747], ["Mg", 0.4811, 0.1551, 0.8661], ["Mg", 0.0166, 0.9096, 0.5196], ["Mg", 0.8482, 0.8704, 0.2244], ["O", 0.0986, 0.0819, 0.7707], ["O", 0.0138, 0.9963, 0.4534], ["Mg", 0.489, 0.9221, 0.5694], ["O", 0.407, 0.7468, 0.2624], ["Al", 0.4797, 0.4847, 0.5143], ["O", 0.6518, 0.1416, 0.8978], ["O", 0.0519, 0.6726, 0.3116], ["O", 0.6946, 0.4067, 0.3955], ["Mg", 0.2703, 0.2016, 0.5185], ["Mg", 0.3725, 0.6594, 0.7223], ["O", 0.3421, 0.1647, 0.4497], ["O", 0.2167, 0.9957, 0.5378], ["O", 0.1154, 0.3335, 0.8319], ["Mg", 0.8286, 0.3575, 0.651], ["Mg", 0.183, 0.0706, 0.405], ["O", 0.0125, 0.5588, 0.4066], ["O", 0.7682, 0.0154, 0.7051], ["Mg", 0.1739, 0.4165, 0.5489], ["Mg", 0.4634, 0.6307, 0.2248], ["O", 0.5348, 0.6028, 0.564], ["Mg", 0.1684, 0.6065, 0.628], ["Mg", 0.9292, 0.1236, 0.5661], ["O", 0.8845, 0.5338, 0.7117], ["Mg", 0.7636, 0.323, 0.8556], ["O", 0.8588, 0.3562, 0.3148], ["Mg", 0.7028, 0.0086, 0.8687], ["Mg", 0.1292, 0.414, 0.2556], ["O", 0.3253, 0.4524, 0.7452], ["O", 0.2725, 0.9401, 0.281], ["O", 0.5447, 0.8523, 0.8397], ["O", 0.015, 0.219, 0.2829], ["O", 0.456, 0.0151, 0.6299], ["Al", 0.9287, 0.1548, 0.682], ["Mg", 0.6125, 0.8711, 0.2761], ["O", 0.6264, 0.3777, 0.8794], ["Mg", 0.4432, 0.6692, 0.6124], ["O", 0.4689, 0.8804, 0.7416], ["O", 0.3295, 0.9716, 0.835], ["O", 0.742, 0.7848, 0.784], ["Mg", 0.5681, 0.622, 0.4009], ["O", 0.796, 0.6992, 0.3918], ["Mg", 0.7454, 0.7212, 0.3132], ["Al", 0.003, 0.0812, 0.3203], ["Mg", 0.245, 0.3014, 0.626], ["Mg", 0.0724, 0.6191, 0.7475], ["Mg", 0.6942, 0.2434, 0.3645], ["Mg", 0.5769, 0.4578, 0.6057], ["Mg", 0.9125, 0.5249, 0.2671], ["O", 0.8831, 0.8132, 0.6929], ["Mg", 0.5346, 0.4269, 0.8237], ["Mg", 0.5999, 0.2606, 0.5402], ["O", 0.6573, 0.7336, 0.2425], ["O", 0.3019, 0.4453, 0.2189], ["Mg", 0.7187, 0.7699, 0.5837], ["Mg", 0.6931, 0.9586, 0.376], ["O", 0.6054, 0.2015, 0.8021], ["O", 0.6174, 0.8769, 0.6023], ["O", 0.5789, 0.5217, 0.4606], ["O", 0.0082, 0.281, 0.7292], ["Al", 0.4037, 0.794, 0.4258], ["O", 0.2208, 0.6832, 0.6958], ["Mg", 0.8591, 0.5555, 0.3595], ["Mg", 0.2141, 0.7247, 0.2613], ["Mg", 0.3449, 0.0036, 0.4846], ["O", 0.8942, 0.0439, 0.3714], ["Mg", 0.3072, 0.4988, 0.8132], ["O", 0.7548, 0.8605, 0.8836], ["O", 0.7859, 0.1965, 0.4176], ["Mg", 0.8309, 0.5064, 0.5689], ["O", 0.3679, 0.2397, 0.8309], ["Al", 0.6242, 0.7492, 0.8357], ["Mg", 0.386, 0.6662, 0.334], ["Mg", 0.444, 0.9874, 0.3217], ["O", 0.7789, 0.4125, 0.5046], ["Mg", 0.8958, 0.347, 0.4713], ["Mg", 0.2534, 0.9096, 0.5959], ["Mg", 0.3788, 0.8326, 0.8098], ["Mg", 0.7648, 0.5403, 0.4546], ["O", 0.9502, 0.7291, 0.4777], ["O", 0.3257, 0.0579, 0.7153], ["Mg", 0.6588, 0.0438, 0.6488], ["O", 0.5308, 0.0667, 0.5168], ["O", 0.4371, 0.3074, 0.2585], ["O", 0.0902, 0.8776, 0.3807], ["O", 0.5295, 0.6654, 0.6827], ["O", 0.1384, 0.2253, 0.5632], ["O", 0.4954, 0.5738, 0.8419], ["Mg", 0.0292, 0.4194, 0.3602], ["O", 0.4547, 0.4388, 0.3627], ["Mg", 0.9291, 0.6694, 0.6534], ["O", 0.7734, 0.0202, 0.2283], ["O", 0.3046, 0.4174, 0.4952], ["O", 0.3604, 0.8181, 0.3635], ["O", 0.974, 0.531, 0.614], ["O", 0.117, 0.3318, 0.409], ["O", 0.4313, 0.3426, 0.6572], ["O", 0.7759, 0.6292, 0.6024], ["O", 0.4933, 0.1843, 0.3403], ["O", 0.1041, 0.4869, 0.4924], ["Mg", 0.571, 0.3937, 0.3153], ["O", 0.041, 0.7752, 0.7744], ["O", 0.933, 0.4506, 0.8988], ["Mg", 0.8315, 0.6699, 0.7514], ["O", 0.0302, 0.9826, 0.8631], ["O", 0.3632, 0.6162, 0.4194], ["O", 0.5813, 0.8982, 0.4382], ["Mg", 0.2532, 0.3548, 0.3513], ["O", 0.6449, 0.0393, 0.317], ["Mg", 0.4978, 0.1964, 0.663], ["Mg", 0.6507, 0.0631, 0.756], ["Mg", 0.0714, 0.4959, 0.8482], ["Mg", 0.3988, 0.1225, 0.7795], ["H", 0.0081, 0.7586, 0.1937], ["H", 0.3909, 0.3551, 0.2451], ["H", 0.7283, 0.0231, 0.1978], ["H", 0.29, 0.3847, 0.1911], ["H", 0.8555, 0.8876, 0.8854], ["H", 0.643, 0.4307, 0.9097], ["H", 0.6712, 0.1647, 0.9327], ["H", 0.9315, 0.4969, 0.9289]]}, "definitions": "The barrier for holes is the channel's valence edge less the insulator's, and that for electrons is the insulator's conduction edge less the channel's. By our own rule, the glass's valence edge passes over one filled level for every 20 anions, which in oxides usually puts it 0.2 to 0.7 eV under the highest, and with nitrogen can put it further. Its conduction edge passes over up to as many empty levels that are spread over fewer than ten atoms.", "run_times": ["r²SCAN and HSE06 on the channel in our DFT code, 2 runs (3 to 12 atoms): 8 to 30 s each on 16 vCPUs (AMD EPYC, Intel Xeon).", "melt, quench and vibrations of the glass with PET-MAD, 6 runs (131 atoms): 1,140 to 2,102 s each on 4 vCPUs (AMD EPYC, Intel Xeon).", "r²SCAN relaxation of the glass in our DFT code, 6 runs (131 atoms): 103 to 447 s each on 16 vCPUs (AMD EPYC, Intel Xeon).", "levels of the glass in our DFT code, once with HSE06 and twice with dielectric-dependent PBE0, 6 runs (131 atoms): 285 to 595 s each on 16 vCPUs (AMD EPYC).", "melt and quench of the film with PET-MAD, 16 runs (166 atoms): 1,147 to 3,192 s each on 4 vCPUs (AMD EPYC, Intel Xeon).", "relaxation of the sheet on the film with PET-MAD and D3, 16 runs (202 atoms): 374 to 704 s each on 4 vCPUs (AMD EPYC, Intel Xeon).", "r²SCAN+rVV10 relaxation of the stack in our DFT code, 16 runs (202 atoms): 73 to 170 s each on 16 vCPUs (AMD EPYC, Intel Xeon)."]}